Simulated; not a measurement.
{"formula": "Hf3NbFe2", "space_group": "P4/mmm", "property": "altermagnetism and spin splitting", "method": {"name": "r²SCAN", "program": "dft", "known_error": "Its classing of a given order agreed with a second analysis for all 137 antiferromagnets in our tests, so it is as sure as the calculated order and structure."}, "notes": ["In the calculated order, spins are opposed in all of the Fe–Fe pairs at 3.14 Å and in none at 3.17 Å. The real crystal's pattern can be another.", "The values leave out spin–orbit coupling.", "The remaining notes are on the crystal's structure and ground state.", "r²SCAN puts the magnetic metals Cr, Fe and Co too low in energy beside many of their compounds, so one that has been made can seem unstable, most of all where that element is among its competing phases.", "r²SCAN can give a metal moments that are too large, or that the real one lacks, and can choose the wrong order."], "values": {"is_altermagnet": false, "largest_spin_moment_within_a_sphere_μB": 1.24}, "structure": {"cell": {"a": 3.165, "c": 10.225}, "sites": [["Hf", "1a", 0, 0, 0], ["Hf", "2g", 0, 0, 0.302], ["Nb", "1d", 0.5, 0.5, 0.5], ["Fe", "2h", 0.5, 0.5, 0.1538]], "relaxed_in": "r²SCAN", "starting_structure": "a calculated one from the Alexandria database"}, "ground_state": {"method": "r²SCAN", "program": "dft", "energy_above_hull_meV_per_atom": 85, "magnetic_order": "antiferromagnetic"}, "notes_on_the_results": {"notes": ["It isn't an altermagnet, since a translation takes one spin's atoms to the other's, which makes the two spins' bands the same at every k-point. None of the orders that were searched is one."]}}